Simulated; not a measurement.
{"formula": "GaTaO4", "space_group": "I4_1md", "property": "infrared spectrum", "method": {"name": "r²SCAN, from the harmonic vibrations at Γ and the Born charges", "program": "dft", "known_error": "In our tests of r²SCAN on 200 measured infrared and Raman lines of 41 crystals, half of the frequencies were within 1.6% and nine in ten within 7%, soft ones worst, but no intensity was compared with a measurement."}, "notes": ["By symmetry, the optical modes are 6B1 + 2B2, seen in Raman spectra alone; 5A1 + 9E, seen in both Raman and infrared spectra; and 2A2, seen in neither.", "Only a few kinds of bond are examined in naming a mode's motion, so it may also stretch others.", "The lines are at their harmonic, transverse frequencies. Stability away from Γ wasn't calculated. Intensities are areas, averaged over directions and for a mole of the formula as it's written. A relative one has the largest as 100, and is null where symmetry forbids the line. Brackets give the direction of the field that is absorbed. Only the main shares of the kinetic energy are given.", "The values leave out spin–orbit coupling.", "The remaining notes are on the crystal's structure and ground state.", "The gap in r²SCAN is typically 20 to 30% too narrow, by our tests."], "caution": "Some of these results are doubtful; see the notes after them.", "structure": {"cell": {"a": 6.56, "c": 6.051}, "sites": [["Ga", "4a", 0, 0, 0], ["Ta", "4a", 0, 0, 0.49], ["O", "8b", 0, 0.1956, 0.7513], ["O", "8b", 0, 0.2006, 0.2571]], "relaxed_in": "r²SCAN", "starting_structure": "a calculated one from the Alexandria database"}, "values": {"infrared_active_lines": 14, "strongest_line_cm-1": 226, "its_intensity_km_per_mol": 1811, "total_intensity_km_per_mol": 7605, "highest_polar_longitudinal_frequency_cm-1": 824, "lines": [{"frequency_cm-1": 85, "symmetry": "E (⊥ c)", "relative_intensity": 11, "raman_active": true, "kinetic_energy": "Ta 46%, Ga 39%"}, {"frequency_cm-1": 124, "symmetry": "B1", "relative_intensity": null, "raman_active": true, "kinetic_energy": "Ta 67%, Ga 30%"}, {"frequency_cm-1": 145, "symmetry": "B2", "relative_intensity": null, "raman_active": true, "kinetic_energy": "O 100%"}, {"frequency_cm-1": 184, "symmetry": "E (⊥ c)", "relative_intensity": 32, "raman_active": true, "kinetic_energy": "Ta 50%, Ga 26%, O 25%"}, {"frequency_cm-1": 210, "symmetry": "E (⊥ c)", "relative_intensity": 19, "raman_active": true, "kinetic_energy": "O 65%, Ga 29%"}, {"frequency_cm-1": 226, "symmetry": "E (⊥ c)", "relative_intensity": 100, "raman_active": true, "kinetic_energy": "O 53%, Ga 42%"}, {"frequency_cm-1": 287, "symmetry": "A2", "relative_intensity": null, "raman_active": false, "kinetic_energy": "O 100%"}, {"frequency_cm-1": 291, "symmetry": "E (⊥ c)", "relative_intensity": 4, "raman_active": true, "kinetic_energy": "Ga 34%, O 34%, Ta 31%"}, {"frequency_cm-1": 293, "symmetry": "A1 (∥ c)", "relative_intensity": 77, "raman_active": true, "kinetic_energy": "Ga 57%, O 42%", "motion": "stretches Ga–O"}, {"frequency_cm-1": 297, "symmetry": "B1", "relative_intensity": null, "raman_active": true, "kinetic_energy": "Ga 68%, Ta 29%"}, {"frequency_cm-1": 300, "symmetry": "B2", "relative_intensity": null, "raman_active": true, "kinetic_energy": "O 100%"}, {"frequency_cm-1": 316, "symmetry": "A1 (∥ c)", "relative_intensity": 33, "raman_active": true, "kinetic_energy": "O 42%, Ta 38%, Ga 20%"}, {"frequency_cm-1": 378, "symmetry": "E (⊥ c)", "relative_intensity": 0, "raman_active": true, "kinetic_energy": "O 95%", "motion": "stretches Ga–O"}, {"frequency_cm-1": 400, "symmetry": "A1 (∥ c)", "relative_intensity": 16, "raman_active": true, "kinetic_energy": "O 98%", "motion": "stretches Ga–O and Ta–O"}, {"frequency_cm-1": 439, "symmetry": "A2", "relative_intensity": null, "raman_active": false, "kinetic_energy": "O 100%"}, {"frequency_cm-1": 467, "symmetry": "B1", "relative_intensity": null, "raman_active": true, "kinetic_energy": "O 98%", "motion": "stretches Ga–O"}, {"frequency_cm-1": 495, "symmetry": "E (⊥ c)", "relative_intensity": 86, "raman_active": true, "kinetic_energy": "O 98%", "motion": "stretches Ta–O"}, {"frequency_cm-1": 521, "symmetry": "E (⊥ c)", "relative_intensity": 3, "raman_active": true, "kinetic_energy": "O 99%"}, {"frequency_cm-1": 537, "symmetry": "B1", "relative_intensity": null, "raman_active": true, "kinetic_energy": "O 98%", "motion": "stretches Ga–O and Ta–O"}, {"frequency_cm-1": 642, "symmetry": "E (⊥ c)", "relative_intensity": 30, "raman_active": true, "kinetic_energy": "O 96%", "motion": "stretches Ta–O"}, {"frequency_cm-1": 648, "symmetry": "A1 (∥ c)", "relative_intensity": 0, "raman_active": true, "kinetic_energy": "O 100%", "motion": "stretches Ta–O"}, {"frequency_cm-1": 655, "symmetry": "B1", "relative_intensity": null, "raman_active": true, "kinetic_energy": "O 98%", "motion": "stretches Ga–O and Ta–O"}, {"frequency_cm-1": 785, "symmetry": "A1 (∥ c)", "relative_intensity": 8, "raman_active": true, "kinetic_energy": "O 99%", "motion": "stretches Ta–O and Ga–O"}, {"frequency_cm-1": 869, "symmetry": "B1", "relative_intensity": null, "raman_active": true, "kinetic_energy": "O 100%", "motion": "stretches Ta–O"}]}, "ground_state": {"method": "r²SCAN", "program": "dft", "energy_above_hull_meV_per_atom": 40, "magnetic_order": "none"}, "notes_on_the_results": {"notes": ["The second strongest line, at 495 cm⁻¹, is 86% as strong as the strongest, so a small error could make them change places.", "The Born charges, as means over directions and each element's atoms, are 3.73 for Ga, 6.85 for Ta and −2.64 for O. A line's dipole needn't follow from the mean Born charges, since their principal values run from 2.77 to 4.32 for Ga and from −4.77 to −1.33 for O.", "The remaining notes are on the crystal's structure and ground state.", "The crystal lies 40 meV per atom above another structure of this formula, one built by analogy with a form of InTaO₄, in space group P2/c."]}, "run_times": {"this_property": ["r²SCAN DFPT Γ-point phonons, permittivity and Born charges with their ground state (12 atoms, 5×5×5 k-mesh, further k-points of its own for the field's response): 55 s on 16 vCPUs (Intel Xeon)."]}}